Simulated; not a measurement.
{"formula": "Cs3KCu2Cl6", "space_group": "P-3m1", "property": "refractive index and optical absorption", "method": {"name": "r²SCAN+rVV10 by independent particles, moved to HSE06's gap, without excitons, local fields, phonons or spin–orbit coupling", "program": "dft", "known_error": "In our tests on 54 crystals with direct gaps over 1.2 eV, it missed the refractive index measured below the gap by 3% on average, while Abbe numbers were about a quarter too high, and absorption near the edge was often only half the measured."}, "notes": ["The onsets share the error of HSE06's gap. In our tests on 80 compounds of Cu or Ag, HSE06 missed the measured gap by 0.35 eV on average, and was usually too narrow.", "The remaining notes are on the crystal's structure and ground state.", "r²SCAN binds monovalent Cu in halides too weakly against divalent Cu and the metal, by 0.3 to 0.5 eV for each Cu atom in our tests against measurement. So it makes the real CuCl, CuBr and CuI unstable, and halides with less Cu too stable.", "r²SCAN+rVV10 puts Cu's and Ag's filled d levels too high, so such a compound's gap is typically 1 to 2 eV too narrow, and can close."], "caution": "Some of these results are doubtful; see the notes after them.", "values": {"refractive_index_at_long_wavelengths": 1.56, "electronic_permittivity": 2.42, "refractive_index_at_589_nm": 1.58, "refractive_index_at_589_nm_by_polarisation": {"across c": 1.59, "along c": 1.55}, "birefringence_at_long_wavelengths": 0.029, "birefringence_at_589_nm": 0.031, "abbe_number": 39, "onset_of_direct_absorption_at_1_per_μm_eV": 4.89, "onset_above_band_gap_eV": 1.17, "onset_of_direct_absorption_at_10_per_μm_eV": 5.62, "direct_absorption_at_589_nm_per_μm": 0, "efficiency_of_an_ideal_solar_cell_0.5_μm_thick_by_direct_absorption_percent": 0.2}, "structure": {"cell": {"a": 7.7, "c": 8.942}, "sites": [["Cs", "1a", 0, 0, 0], ["Cs", "2d", "1/3", "2/3", 0.34], ["K", "1b", 0, 0, 0.5], ["Cu", "2d", "1/3", "2/3", 0.7291], ["Cl", "6i", 0.1691, 0.8309, 0.7159]], "relaxed_in": "r²SCAN+rVV10", "starting_structure": "a calculated one from the Alexandria database"}, "ground_state": {"method": "r²SCAN+rVV10", "program": "dft", "energy_above_hull_meV_per_atom": 112, "magnetic_order": "none"}, "notes_on_the_results": {"notes": ["Every transition is moved up by 1.34 eV, which makes the least direct gap 3.71 eV, as in HSE06. That is also its band gap.", "The transition across r²SCAN+rVV10's least direct gap, at Γ, is weak: its Kane energy 2|p|²/m is 0.27 eV, as a mean over polarisations (0.40 across c and 0.00 along c). That is summed over the 4 transitions within about 0.03 eV of the lowest. No transition at that point up to 3.0 eV higher has a mean Kane energy of 1 eV.", "Direct absorption that is under 1 per μm, but can still matter in a thick piece, begins at the least direct gap of 3.71 eV.", "Some polarisation reaches 1 per μm at 3.80 eV, but from 4.28 to 4.86 eV none does, and only at 4.96 eV do they all. By axis, it is first reached at 3.80 eV across c and 4.96 eV along c. In between, the strongest absorption falls back to 0.46 per μm, at 4.79 eV.", "Up to 11 eV, the mean ε₂, smoothed by 0.1 eV, has peaks of 0.71 at 5.9 eV, 0.91 at 6.9 eV, 1.1 at 7.8 eV and 3.2 at 9.7 eV.", "Spin–orbit coupling, which is left out, narrows the band gap by 0.07 eV, and may move the onsets by as much.", "A weaker band lies below the main absorption, and the onset at 1 per μm may be either's."]}, "run_times": {"this_property": ["HSE06 single point with band energies (12 atoms, 18 k-points, bands at 2 k-points): 57 s on 16 vCPUs (Intel Xeon).", "r²SCAN+rVV10 single point with independent-particle optics (12 atoms, 4×4×4 k-mesh, 136 bands, k·p interpolation between the k-points): 46 s on 4 vCPUs (Intel Xeon).", "r²SCAN+rVV10 single point with independent-particle optics (12 atoms, 4×4×4 k-mesh, 1 k-point for the optics, 26 empty bands): 31 s on 4 vCPUs (Intel Xeon).", "Together these used 20 vCPU-minutes."]}}